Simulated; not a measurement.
{"formula": "KHgF3", "space_group": "Pm-3m", "property": "phonon spectrum", "method": {"name": "harmonic phonons by finite displacements in r²SCAN", "program": "Our DFT code for the forces and phonopy 4.13 for the interpolation, with our own scripts for the force constants and sums", "known_error": "In our tests of r²SCAN, 11 of 136 crystals with a measured structure had an imaginary mode, and in 7 crystals whose lowest mode was at 20i to 73i cm⁻¹, VASP's lay within 9 cm⁻¹ of it."}, "notes": ["The force constants are from frozen waves at 10 distinct wavevectors, on a superlattice that is at least 18 Å across.", "The LO–TO splitting is from Born charges and ε∞ found by perturbation theory in our DFT code with r²SCAN.", "The optical frequencies at Γ are without the shift of the longitudinal modes.", "The zone's boundary is listed only where a wave doubles the cell.", "The dispersion's lines are in the reciprocal axes of the conventional cell, and run from Γ up to the wave that doubles the primitive cell. A point with * is interpolated, which is least sure for the lowest branches, and can make a real mode imaginary. At ζ = 0 the longitudinal modes have their shift for that direction.", "A negative frequency is an imaginary one.", "The values leave out spin–orbit coupling.", "The remaining notes are on the crystal's structure and ground state.", "A real form can lie above another if it is made at high pressure or temperature. DFT can also misrank two forms, as r²SCAN puts rutile above anatase, and hcp Co above bcc.", "With spin–orbit coupling a gap in r²SCAN is usually too narrow, so it needn't be nearer the real one than the gap without."], "caution": "Some of these results are doubtful; see the notes after them.", "structure": {"cell": {"a": 4.518}, "sites": [["K", "1a", 0, 0, 0], ["Hg", "1b", 0.5, 0.5, 0.5], ["F", "3c", 0, 0.5, 0.5]], "relaxed_in": "r²SCAN", "starting_structure": "a calculated one from the Materials Project"}, "values": {"has_imaginary_modes": true, "most_imaginary_frequency_cm-1": -107, "most_imaginary_at": "R", "highest_frequency_cm-1": 484, "optical_frequencies_at_gamma_cm-1": [-72, -72, -72, -64, -64, -64, 90, 90, 90, 403, 403, 403], "highest_longitudinal_frequency_at_gamma_cm-1": 464, "frequencies_at_zone_boundary_cm-1": {"R": [-107, -107, -107, -67, -67, -67, 136, 136, 136, 143, 143, 143, 185, 185, 484], "M": [-106, -76, -76, -37, -37, -15, 47, 98, 98, 135, 155, 155, 184, 402, 460], "X": [-70, -70, -49, -49, -42, 54, 54, 59, 59, 85, 107, 167, 403, 403, 423]}, "dispersion_cm-1": {"(ζ, 0, 0)": {"ζ = 0": [-72, -72, -64, -64, -64, 0, 0, 0, 74, 90, 90, 137, 403, 403, 464], "ζ = 1/8*": [-72, -72, -62, -62, -61, 11, 11, 39, 79, 88, 88, 140, 403, 403, 459], "ζ = 1/4": [-71, -71, -57, -57, -54, 24, 24, 66, 81, 81, 93, 147, 403, 403, 445], "ζ = 3/8*": [-70, -70, -51, -51, -46, 39, 39, 71, 71, 80, 104, 160, 403, 403, 430], "ζ = 1/2": [-70, -70, -49, -49, -42, 54, 54, 59, 59, 85, 107, 167, 403, 403, 423]}, "(ζ, ζ, 0)": {"ζ = 0": [-72, -72, -64, -64, -64, 0, 0, 0, 74, 90, 90, 137, 403, 403, 464], "ζ = 1/8*": [-74, -71, -67, -61, -54, 14, 31, 49, 73, 86, 99, 142, 386, 403, 465], "ζ = 1/4": [-85, -73, -65, -52, -50, 27, 57, 73, 80, 91, 123, 151, 332, 403, 463], "ζ = 3/8*": [-100, -76, -68, -54, -42, 32, 53, 80, 93, 122, 146, 156, 246, 402, 461], "ζ = 1/2": [-106, -76, -76, -37, -37, -15, 47, 98, 98, 135, 155, 155, 184, 402, 460]}, "(ζ, ζ, ζ)": {"ζ = 0": [-72, -72, -64, -64, -64, 0, 0, 0, 74, 90, 90, 137, 403, 403, 464], "ζ = 1/8*": [-74, -74, -72, -55, -55, 37, 37, 53, 66, 98, 98, 144, 386, 386, 471], "ζ = 1/4": [-88, -81, -81, -60, -60, 28, 82, 82, 92, 121, 121, 153, 331, 331, 477], "ζ = 3/8*": [-102, -97, -97, -66, -66, -53, 116, 116, 118, 139, 139, 152, 245, 245, 483], "ζ = 1/2": [-107, -107, -107, -67, -67, -67, 136, 136, 136, 143, 143, 143, 185, 185, 484]}}, "density_of_states": {"bin_width_cm-1": 25, "percent_of_modes": [1, 5, 7, 9, 9, 7, 6, 0, 1, 1, 1, 1, 1, 1, 2, 3, 2, 0, 5, 1], "percent_imaginary": 35.0}, "mean_frequency_cm-1": null, "zero_point_energy_meV_per_atom": null, "vibrational_entropy_J_per_K_mol_atoms": null, "isochoric_heat_capacity_J_per_K_mol_atoms": null}, "ground_state": {"method": "r²SCAN", "program": "our DFT code", "energy_above_hull_meV_per_atom": 57, "magnetic_order": "none"}, "notes_on_the_results": {"notes": ["There are imaginary modes at 10 of the 10 wavevectors that were calculated. The lowest calculated mode is 107i cm⁻¹ at R. It has 100% of its kinetic energy on F. F moves furthest. So the crystal would distort at 0 K, unless zero-point motion prevents it. Heat can make such a structure stable, which harmonic phonons can't show.", "The sums over the modes don't count as values, since they need every mode to be real. With every imaginary mode, which is 35.0% of all, taken as a real one of the same size, the sums over the zone give a mean frequency of 143 cm⁻¹, a zero-point energy of 26.7 meV per atom, and at 298 K an entropy of 42.6 and a heat capacity of 23.4 J/(K·mol of atoms). The lowest gap in the spectrum runs from 167 to 184 cm⁻¹.", "The remaining notes are on the crystal's structure and ground state.", "The crystal lies 57 meV per atom above another structure of this formula, one from Alexandria in space group Pmma.", "At its size, the gap in r²SCAN is typically 20 to 40% too narrow, by our tests, and can be under half the real one."]}, "run_times": {"this_property": ["Our DFT code, r²SCAN single point, 10 runs: from 5 s (5 atoms, 256 k-points) to 27 s (10 atoms, 128 k-points) on 4 vCPUs (AMD EPYC), summing to 2.7 min.", "Our DFT code, r²SCAN single point, 15 runs (20 atoms, 64 k-points): 9 to 14 s each on 16 vCPUs (AMD EPYC), summing to 3.1 min.", "Our DFT code, r²SCAN DFPT permittivity and Born charges with their ground state (5 atoms, 5×5×5 k-mesh, further k-points of its own for the field's response): 11 s on 4 vCPUs (AMD EPYC).", "phonopy, phonon spectrum and thermal properties from given force constants (5 atoms): 2 s on 4 vCPUs (Intel Xeon).", "phonopy, phonon density of states from given force constants (5 atoms): 2 s on 4 vCPUs (Intel Xeon).", "phonopy, phonon dispersion from given force constants (5 atoms): 1 s on 4 vCPUs (Intel Xeon).", "Together these used 61 vCPU-minutes."]}}